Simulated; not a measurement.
{"formula": "LaRu2Sn2B", "space_group": "P4/mmm", "property": "Mössbauer parameters", "of": {"nucleus": "99Ru"}, "method": {"name": "r²SCAN", "program": "dft", "known_error": "In our tests its isomer shifts missed 11 measured ones by 0.06 mm/s on average, of a range of 1.9."}, "notes": ["The parameters are for atoms at rest. Velocities are for the γ ray of 89.4 keV. The coupling is eQVzz, for the excited level's tabulated quadrupole moment Q of +231 mb (Stone, IAEA, INDC(NDS)-0833, 2021).", "The isomer shift is against Ru metal, from the density at the nucleus by a straight line that is fitted to the measured shifts of 11 sites. Four of those are complex ions, which we calculated in salts of our own choice. We haven't compared this nucleus's calculated couplings with measured ones.", "Spin–orbit coupling is left out, which can move the gradients at and beside Sn. In our tests it moved some heavy elements' by next to nothing, and Bi's in Bi₂Se₃ by over half."], "structure": {"cell": {"a": 4.288, "c": 6.121}, "sites": [["La", "1a", 0, 0, 0], ["Ru", "2e", 0, 0.5, 0.5], ["Sn", "2h", 0.5, 0.5, 0.2324], ["B", "1b", 0, 0, 0.5]], "relaxed_in": "r²SCAN", "starting_structure": "a calculated one from the Alexandria database"}, "values": {"sites": {"Ru": {"isomer_shift_mm_per_s": -0.53, "quadrupole_coupling_mm_per_s": 0.28, "Vzz_1e21_V_per_m2": 3.59, "asymmetry": 0.14, "Vzz_axis": "at right angles to c"}}}, "ground_state": {"method": "r²SCAN", "program": "dft", "energy_above_hull_meV_per_atom": 54, "magnetic_order": "none"}, "notes_on_the_results": {"notes": ["By Löwdin's projections, Ru's d orbitals hold 7.43 electrons, and dxy + dx²−y² − (dxz + dyz)/2 − dz² is −0.03, with z along the axis of Vzz. These counts move charge from anions to cations, so they compare only between sites with like neighbours, and to about 0.03 electron. A positive imbalance makes Vzz more positive, but uneven p orbitals, which aren't counted, often outweigh it."]}, "run_times": {"this_property": ["r²SCAN single point with electric field gradients (6 atoms, 3,528 k-points): 11 s on 16 vCPUs (Intel Xeon).", "r²SCAN single point with electric field gradients (6 atoms, 1,694 k-points): 29 s on 4 vCPUs (Intel Xeon).", "r²SCAN single point (6 atoms, 768 k-points): 24 s on 4 vCPUs (Intel Xeon).", "Together these used 6.5 vCPU-minutes."]}}